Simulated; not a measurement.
{"formula": "Sm2Mn3Sb4S12", "space_group": "P-1", "property": "Bader charges", "method": {"name": "r²SCAN, with Bader's analysis of the density", "program": "our DFT code", "known_error": "In our tests on ten compounds of lanthanides with 4f in the core, our DFT code's charge on the lanthanide was 0.03 to 0.08 e higher than VASP's, and no other element's differed by more."}, "notes": ["Sites are numbered by element in the order of the structure's list, and are given only where an element's atoms differ by 0.05 e or more.", "A Bader charge is not an oxidation state: in a salt it's usually smaller, and in an alloy it also counts how the atoms share the space.", "Our own script averages the atoms' charges, and gives any maximum of the density on a bond between two like atoms of a non-metal or metalloid to those atoms.", "The values leave out spin–orbit coupling.", "The remaining notes are on the crystal's structure and ground state.", "Sm is calculated as trivalent, with its 4f electrons held in the core, so their moment and levels are left out. Its PAW file is pslibrary's, regenerated with an added f projector that was set by agreement with VASP.", "Sm's empty 4f level may really lie below the conduction band, and narrow the gap.", "The ground state's values with spin–orbit coupling are our DFT code's without it, plus the changes that VASP finds in r²SCAN, since our DFT code can't add it with our PAW files that hold 4f electrons in the core.", "r²SCAN can choose the wrong magnetic order, or give one to a crystal that really has none."], "caution": "The crystal's structure or ground state is in some doubt; see the notes after the results.", "values": {"mean_charges_e": {"Sm": 1.95, "Mn": 1.27, "Sb": 1.29, "S": -1.07}, "charges_of_unlike_sites_e": {"Sb1": 1.32, "Sb2": 1.26, "S1": -0.96, "S2": -1.01, "S3": -1.13, "S4": -1.14, "S5": -1.11, "S6": -1.09}, "mean_basin_volumes_Å3": {"Sm": 17.4, "Mn": 11.8, "Sb": 21.8, "S": 25.6}}, "structure": {"cell": {"a": 3.877, "b": 10.202, "c": 12.133, "alpha": 93.6, "beta": 98.51, "gamma": 100.7}, "sites": [["Sm", "2i", 0.1135, 0.3455, 0.8622], ["Mn", "1a", 0, 0, 0], ["Mn", "2i", 0.2229, 0.9937, 0.3822], ["Sb", "2i", 0.2829, 0.7349, 0.8201], ["Sb", "2i", 0.493, 0.3351, 0.5523], ["S", "2i", 0.0832, 0.4712, 0.6526], ["S", "2i", 0.1373, 0.0857, 0.1964], ["S", "2i", 0.187, 0.862, 0.544], ["S", "2i", 0.2677, 0.443, 0.1018], ["S", "2i", 0.4174, 0.8187, 0.024], ["S", "2i", 0.478, 0.1967, 0.7123]], "relaxed_in": "r²SCAN", "starting_structure": "a measured one from the Crystallography Open Database"}, "ground_state": {"method": "r²SCAN", "program": "our DFT code", "energy_above_hull_meV_per_atom": 13, "magnetic_order_without_4f_moments": "antiferromagnetic"}, "notes_on_the_results": {"notes": ["The remaining notes are on the crystal's structure and ground state.", "The crystal's relaxation began in space group C2/m with 21 atoms in the primitive cell, and didn't keep that symmetry.", "Without a U, the gap in r²SCAN of a compound with moments on an open d shell can be several times too narrow."]}, "run_times": {"this_property": ["Our DFT code, r²SCAN single point with Bader charges (42 atoms, 48 k-points, spin-polarised): 2.3 min on 16 vCPUs (AMD EPYC)."]}}